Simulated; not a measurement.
{"series": "ZrO2 with 2 Ge on cation sites and 2 X on cation sites, in a cell of 32 formula units, stress-free", "what_changes": "the element X", "about": "These values are gathered from the members' own records, and the series may have further members that aren't given here. A pair of members is compared in the methods that have both. The methods disagree on it if two put it in opposite orders, each by more than any stated margin, and it's otherwise too close to tell if one is within that margin. Signs are counted likewise. A percentage is null where the mean size is within the margin. Agreement between methods doesn't show that they're right.", "quantities": [{"quantity": "the monoclinic (P2₁/c) phase's energy over the polar phase's, in meV per formula unit", "methods_and_checks": ["DFT, from structures that the learned potential PET-MAD proposed. Each semilocal functional has its own relaxations, and any other method is a single point on those of r²SCAN+rVV10. The nearest checks against measurements follow, for r²SCAN+rVV10. The tetragonal phase's energy over the monoclinic's at 0 K, against the heats of that change in hot HfO2 and ZrO2: 28% too high on 2 values (mark 30%); the change is 98% off. This missed our marks. Whether the dopants with which one lab found a high remanent polarisation (Y, La, Sr, Ba, Nd, Sm and Er) favour polar over monoclinic HfO2, at 6.25%, more than those with a low one (Al, Ga, In, Mg, Co and Ni): 42 of 42 pairs go the right way. This met our marks. The order within either group wasn't tested. Which way HfO2's phases move with more Y, Sr, Ba, Mg or Ce, against experiment: 5 of 6 go the right way. This met our marks. The wrong one is Mg's."], "members": [{"member": "Ce", "note": "No value, as the monoclinic phase distorted past our own limits for counting it as that phase."}, {"member": "Ti", "note": "Its own record lists a doubt. The cell that is listed as the polar phase is strongly distorted, and lies 34% of the way to the tetragonal phase.", "r²SCAN": -33.1, "PBEsol": -41.8, "LDA": -32.3, "HSE06": -43.5}, {"member": "Sn", "r²SCAN+rVV10": -20.5, "r²SCAN": -32.8, "PBEsol": -36.8, "LDA": -26.2, "HSE06": -45.3}]}, {"quantity": "the tetragonal (P4₂/nmc) phase's energy over the polar phase's, in meV per formula unit", "methods_and_checks": ["DFT, from structures that the learned potential PET-MAD proposed. Each semilocal functional has its own relaxations, and any other method is a single point on those of r²SCAN+rVV10. The nearest checks against measurements follow, for r²SCAN+rVV10. The tetragonal phase's energy over the monoclinic's at 0 K, against the heats of that change in hot HfO2 and ZrO2: 28% too high on 2 values (mark 30%); the change is 98% off. This missed our marks. Whether the dopants with which one lab found a high remanent polarisation (Y, La, Sr, Ba, Nd, Sm and Er) favour polar over monoclinic HfO2, at 6.25%, more than those with a low one (Al, Ga, In, Mg, Co and Ni): 42 of 42 pairs go the right way. This met our marks. The order within either group wasn't tested. Which way HfO2's phases move with more Y, Sr, Ba, Mg or Ce, against experiment: 5 of 6 go the right way. This met our marks. The wrong one is Mg's."], "members": [{"member": "Ce", "note": "The polar phase isn't kept in r²SCAN.", "r²SCAN+rVV10": -57.4, "PBEsol": -53.4, "LDA": -75.2, "HSE06": -46.5}, {"member": "Ti", "note": "Its own record lists a doubt. The cell that is listed as the polar phase is strongly distorted, and lies 34% of the way to the tetragonal phase.", "r²SCAN": -12.6, "PBEsol": -13.3, "LDA": -26.0, "HSE06": -8.9}, {"member": "Sn", "r²SCAN+rVV10": -23.1, "r²SCAN": -18.3, "PBEsol": -17.6, "LDA": -32.2, "HSE06": -16.2}]}, {"quantity": "the polar phase's gap, in eV", "methods_and_checks": ["DFT, from structures that the learned potential PET-MAD proposed. Each semilocal functional has its own relaxations, and any other method is a single point on those of r²SCAN+rVV10. The gap counts a defect's level. The nearest checks against measurements follow. The HSE06 gap, against a film of Hf0.5Zr0.5O2: 6% too high on 1 value (mark 10%). This met our marks."], "members": [{"member": "Ce", "note": "The polar phase isn't kept in r²SCAN.", "r²SCAN+rVV10": 2.38, "PBEsol": 2.1, "LDA": 2.15, "HSE06": 3.99}, {"member": "Ti", "note": "Its own record lists a doubt. The cell that is listed as the polar phase is strongly distorted, and lies 34% of the way to the tetragonal phase.", "r²SCAN+rVV10": 3.55, "r²SCAN": 3.6, "PBEsol": 3.02, "LDA": 3.05, "HSE06": 4.83}, {"member": "Sn", "r²SCAN+rVV10": 4.35, "r²SCAN": 4.41, "PBEsol": 3.67, "LDA": 3.69, "HSE06": 5.45}], "agreement": {"margin": 0.03, "all methods": {"on_each_member's_sign": {"agree": 3, "disagree": 0}, "on_each_pair's_order": {"agree": 3, "disagree": 0}}, "PBEsol against r²SCAN+rVV10": {"on_each_member's_sign": {"agree": 3, "disagree": 0}, "on_each_pair's_order": {"agree": 3, "disagree": 0}, "mean_difference": -0.497, "mean_absolute_difference_as_percent_of_the_mean_size": 14.5, "mean_absolute_difference_in_changes_between_members_as_percent_of_their_mean_size": 20.3}, "LDA against r²SCAN+rVV10": {"on_each_member's_sign": {"agree": 3, "disagree": 0}, "on_each_pair's_order": {"agree": 3, "disagree": 0}, "mean_difference": -0.463, "mean_absolute_difference_as_percent_of_the_mean_size": 13.5, "mean_absolute_difference_in_changes_between_members_as_percent_of_their_mean_size": 21.8}, "HSE06 against r²SCAN+rVV10": {"on_each_member's_sign": {"agree": 3, "disagree": 0}, "on_each_pair's_order": {"agree": 3, "disagree": 0}, "mean_difference": 1.33, "mean_absolute_difference_as_percent_of_the_mean_size": 38.8, "mean_absolute_difference_in_changes_between_members_as_percent_of_their_mean_size": 25.9}, "r²SCAN against r²SCAN+rVV10": {"on_each_member's_sign": {"agree": 2, "disagree": 0}, "on_each_pair's_order": {"agree": 1, "disagree": 0}, "mean_difference": 0.055, "mean_absolute_difference_as_percent_of_the_mean_size": 1.4, "mean_absolute_difference_in_changes_between_members_as_percent_of_their_mean_size": 1.3}}}, {"quantity": "the barrier to uniform reversal by the tetragonal structure, in meV per formula unit", "methods_and_checks": ["DFT, from structures that the learned potential PET-MAD proposed. Each semilocal functional has its own relaxations, and any other method is a single point on those of r²SCAN+rVV10. A barrier is its top over the starting state, so it leaves out the larger climb from any lower structure on the way. Barriers have no measured values. The nearest checks against measurements follow, for r²SCAN+rVV10. The steepest slope of a uniform reversal's energy against its polarisation, on the route where it's least, against the coercive fields along c of (111) HfO2 films with Ce, Y or Zr: 7.7 times as large on 5 values (mark 50%). This missed our marks. Films switch by nuclei and moving walls."], "members": [{"member": "Ce", "note": "No value, as the reversed state relaxed to a structure nearer to the tetragonal phase."}, {"member": "Ti", "note": "Its own record lists a doubt. The cell that is listed as the polar phase is strongly distorted, and lies 34% of the way to the tetragonal phase.", "r²SCAN": 20.2, "PBEsol": 21.7, "LDA": 23.5, "HSE06": 24.6}, {"member": "Sn", "note": "Its own record lists a doubt. In r²SCAN+rVV10 the band by the tetragonal structure passes through a structure 23 meV per formula unit below both polar states. The barrier that is given counts from the start, and the climb out of that structure is larger.", "r²SCAN+rVV10": 17.9, "r²SCAN": 17.3, "PBEsol": 18.2, "LDA": 18.1, "HSE06": 18.1}]}, {"quantity": "the barrier to uniform reversal across the cation planes, in meV per formula unit", "methods_and_checks": ["DFT, from structures that the learned potential PET-MAD proposed. Each semilocal functional has its own relaxations, and any other method is a single point on those of r²SCAN+rVV10. A barrier is its top over the starting state, so it leaves out the larger climb from any lower structure on the way. Barriers have no measured values. The nearest checks against measurements follow, for r²SCAN+rVV10. The steepest slope of a uniform reversal's energy against its polarisation, on the route where it's least, against the coercive fields along c of (111) HfO2 films with Ce, Y or Zr: 7.7 times as large on 5 values (mark 50%). This missed our marks. Films switch by nuclei and moving walls."], "members": [{"member": "Ce", "note": "No value, as the reversed state relaxed to a structure nearer to the tetragonal phase."}, {"member": "Ti", "note": "Its own record lists a doubt. The cell that is listed as the polar phase is strongly distorted, and lies 34% of the way to the tetragonal phase. In r²SCAN, the reversed state of the route across the cation planes relaxed to a structure nearer to the tetragonal phase.", "PBEsol": 128.8, "LDA": 119.8, "HSE06": 176.5}, {"member": "Sn", "r²SCAN+rVV10": 144.1, "r²SCAN": 163.8, "PBEsol": 142.9, "LDA": 133.1, "HSE06": 186.9}]}, {"quantity": "the barrier on the lowest free path found, in meV per formula unit", "methods_and_checks": ["DFT, from structures that the learned potential PET-MAD proposed. Each semilocal functional has its own relaxations, and any other method is a single point on those of r²SCAN+rVV10. A barrier is its top over the starting state, so it leaves out the larger climb from any lower structure on the way. On a free path the rows of atoms needn't reverse in step, so its barrier depends on the cell's size. The main method is r²SCAN+rVV10. The other methods have only the saddle that is highest in the main one. Barriers have no measured values. The nearest checks against measurements follow, for r²SCAN+rVV10. The steepest slope of a uniform reversal's energy against its polarisation, on the route where it's least, against the coercive fields along c of (111) HfO2 films with Ce, Y or Zr: 7.7 times as large on 5 values (mark 50%). This missed our marks. Films switch by nuclei and moving walls."], "members": [{"member": "Ce", "note": "No value, for a reason that its own record gives."}, {"member": "Ti", "note": "Its own record lists a doubt. The cell that is listed as the polar phase is strongly distorted, and lies 34% of the way to the tetragonal phase. In PET-MAD the free path passes through a structure 12 meV per formula unit below both polar states. The barrier that is given counts from the start, and the climb out of that structure is larger.", "r²SCAN": 0.4, "PBEsol": 2.8, "LDA": 5.0, "HSE06": 0.2}, {"member": "Sn", "note": "Its own record lists a doubt. In PET-MAD the free path passes through a structure 12 meV per formula unit below both polar states. The barrier that is given counts from the start, and the climb out of that structure is larger. The structure found as the free path's top lies no higher than an end of its path in HSE06 (-0.4 meV per formula unit), so it's no top there, and isn't given as a barrier.", "r²SCAN+rVV10": 2.0, "r²SCAN": 0.9, "PBEsol": 3.4, "LDA": 4.5}]}, {"quantity": "the polarisation that reverses by the tetragonal structure, in μC/cm²", "methods_and_checks": ["DFT, from structures that the learned potential PET-MAD proposed. Each semilocal functional has its own relaxations, and any other method is a single point on those of r²SCAN+rVV10. The nearest checks against measurements follow, for r²SCAN+rVV10. The polarisation by the tetragonal route, against spontaneous ones inferred from Y-doped HfO2 films: 12% off on 3 values (mark 20%). This met our marks. That polarisation, against √3 times the remanent one of (111) HfO2 films with Ce, Y or Zr: 2.1 times as large on 5 values (mark 20%); the changes are 46% off; 2 of 2 go the right way. This missed our marks. A remanent value counts only the part of a film that is polar and switches."], "members": [{"member": "Ce", "note": "No value, as the reversed state relaxed to a structure nearer to the tetragonal phase."}, {"member": "Ti", "note": "Its own record lists a doubt. The cell that is listed as the polar phase is strongly distorted, and lies 34% of the way to the tetragonal phase.", "r²SCAN": 31.7, "PBEsol": 42.7, "LDA": 47.0}, {"member": "Sn", "r²SCAN+rVV10": 39.2, "r²SCAN": 34.9, "PBEsol": 41.5, "LDA": 45.1}]}, {"quantity": "the polarisation that reverses across the cation planes, in μC/cm²", "methods_and_checks": ["DFT, from structures that the learned potential PET-MAD proposed. Each semilocal functional has its own relaxations, and any other method is a single point on those of r²SCAN+rVV10. The nearest checks against measurements follow, for r²SCAN+rVV10. The polarisation by the tetragonal route, against spontaneous ones inferred from Y-doped HfO2 films: 12% off on 3 values (mark 20%). This met our marks. That polarisation, against √3 times the remanent one of (111) HfO2 films with Ce, Y or Zr: 2.1 times as large on 5 values (mark 20%); the changes are 46% off; 2 of 2 go the right way. This missed our marks. A remanent value counts only the part of a film that is polar and switches."], "members": [{"member": "Ce", "note": "No value, as the reversed state relaxed to a structure nearer to the tetragonal phase."}, {"member": "Ti", "note": "Its own record lists a doubt. The cell that is listed as the polar phase is strongly distorted, and lies 34% of the way to the tetragonal phase. In r²SCAN, the reversed state of the route across the cation planes relaxed to a structure nearer to the tetragonal phase.", "PBEsol": 81.1, "LDA": 78.8}, {"member": "Sn", "r²SCAN+rVV10": 81.8, "r²SCAN": 84.9, "PBEsol": 79.8, "LDA": 78.4}]}]}